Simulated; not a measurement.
{"formula": "CuS2", "space_group": "Pa-3", "property": "optical response and colour of a metal", "method": {"name": "r²SCAN", "program": "dft", "known_error": "In our tests on 21 metals, its reflectance near 633 nm missed the measured one by 4 percentage points in the median, but by 19 to 28 in copper, TiN and AuAl₂, and in an earlier test by 38 in VN."}, "notes": ["The spectrum is that of independent particles, without local fields or spin–orbit coupling. The free electrons' damping isn't calculated, but taken as 0.1 eV. The transitions between bands are smeared by 0.1 eV, and their lifetimes, which would smooth peaks and dips, are left out.", "A reflectance is a flat surface's at normal incidence, and the colour is that of its mirror reflection in daylight. They and ε are means over polarisations. The film is free-standing and has that mean ε, and the sunlight is AM1.5G. The sphere is far smaller than the wavelength, and a value for a range is a mean over photon energy. The dip is the lowest clear local minimum from 390 to 750 nm, and its place is only rough.", "r²SCAN puts the filled d bands of Cu too high, so any transitions from them begin too low, in a true metal by some tenths of an eV.", "The lowest plasmon is taken as the first energy at which ε₁ rises through zero with an ε₂ under 2, or under 5 if that zero is sharp. The strongest peak of energy loss can lie far higher.", "The remaining notes are on the crystal's structure and ground state.", "The measured crystal that matches it was made under high pressure, and may be only metastable at normal pressure."], "values": {"unscreened_plasma_energy_of_free_electrons_eV": 4.41, "lowest_plasmon_eV": 1.9, "interband_onset_eV": null, "width_of_clear_window_above_plasmon_eV": 0.0, "reflectance_percent": {"450 nm": 26, "550 nm": 12, "633 nm": 8, "650 nm": 16}, "permittivity_at_633_nm": {"ε1": 0.66, "ε2": 1.2}, "dip_in_reflectance": {"wavelength_nm": 610, "reflectance_percent": 4}, "interband_ε2": {"0.5 eV": 17, "0.75 eV": 12, "1 eV": 8.3, "1.25 eV": 4.5, "1.5 eV": 3.3, "2 eV": 0.82, "3 eV": 5.7, "5 eV": 3.6}, "colour_CIELAB": {"L*": 41, "a*": -1, "b*": -28, "C*": 28}, "sunlight_absorbed_by_an_opaque_piece_percent": 53, "daylight_through_a_10_nm_film_percent": 86, "absorption_of_a_small_sphere_in_water_um2_per_um3": {"400 to 700 nm": 11, "700 to 1350 nm": 26}, "mean_interband_ε2_from_800_to_2500_nm": 8.4}, "structure": {"cell": {"a": 5.785}, "sites": [["Cu", "4a", 0, 0, 0], ["S", "8c", 0.3991, 0.3991, 0.3991]], "relaxed_in": "r²SCAN", "starting_structure": "a measured one from the Crystallography Open Database"}, "ground_state": {"method": "r²SCAN", "program": "dft", "energy_above_hull_meV_per_atom": 10, "magnetic_order": "none"}, "notes_on_the_results": {"notes": ["With the transitions between bands, the lowest plasmon lies at 1.90 eV, where the mean ε₁ rises through zero and ε₂, with the free electrons' part, is 1.3.", "Up to 8 eV, the mean ε₂ of the transitions between bands has local peaks of 7.1 at 3.2 eV and 11 at 7.6 eV. It is already over 1 at 0.3 eV, the lowest energy that is looked at, so no onset is given. But it falls under 1 higher up. Counting only energies below 5 eV, it stays there longest from 1.92 eV, and that stretch ends at 2.35 eV. It is over 1 at the plasmon, so no clear window, in which it would stay under 1, opens there.", "Between 0.5 and 5 eV, a small sphere of it in water absorbs with its most prominent peak at 1.68 eV, where its cross-section for each volume is 66 μm² per μm³ and ε is −2.8 + 2.5i. The sphere's plasmon needs ε₁ near −3.5 and a small ε₂."]}, "run_times": {"this_property": ["r²SCAN single point with independent-particle optics (12 atoms, 432 k-points, 59 empty bands): 12 min on 4 vCPUs (AMD EPYC)."]}}